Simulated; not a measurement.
{"formula": "Ag3Al2F9", "space_group": "R-3c", "property": "relaxed structure and formation energy", "method": {"name": "r²SCAN", "program": "dft", "known_error": "On oxides and halides in our tests, it missed measured formation enthalpies by 0.07 eV per atom and volumes by 1% on average. Its competing phases and elements may have used any of our builds. Put on one zero, their energies agreed within 0.13 meV per atom in nine of ten, but about one magnetic run in fifty ended in another state."}, "notes": ["A learned potential took the relaxation's first steps, and DFT finished it. No distortion of lower symmetry was looked for, except any that an order of spins or orbitals brings, so the crystal may be unstable against one.", "The hull is built from a list of measured and predicted phases of these elements, in the same method. Most of those were relaxed by a learned potential and then loosely by DFT, which in a few left the potential's cell as it was.", "In our tests the cohesive energies of 22 transition metals missed by 0.4 eV per atom on average, and a compound carries its elements' errors in proportion.", "A label such as F1 counts that element's sites, in the structure's order.", "The formation energy is relative to fcc Ag, fcc Al and F₂ molecules.", "Our list of phases has no other structure of this formula, so none was compared.", "r²SCAN puts Cu's and Ag's filled d levels too high, so such a compound's gap is typically 1 to 2 eV too narrow, and can close."], "structure": {"cell": {"a": 9.382, "c": 13.345}, "sites": [["Ag", "18e", 0.3454, 0, 0.25], ["Al", "12c", 0, 0, 0.1502], ["F", "18e", 0.855, 0, 0.25], ["F", "36f", 0.0056, 0.1676, 0.4091]], "relaxed_in": "r²SCAN", "before_relaxation": {"source": "a calculated one from the Alexandria database", "space_group": "R-3c", "cell": {"a": 9.553, "c": 14.019}, "sites": [["Ag", "18e", 0.3496, 0, 0.25], ["Al", "12c", 0, 0, 0.1537], ["F", "18e", 0.8561, 0, 0.25], ["F", "36f", 0.0072, 0.1663, 0.4049]]}}, "values": {"formation_energy_eV_per_atom": -2.644, "energy_above_hull_meV_per_atom": 90, "cohesive_energy_eV_per_atom": 4.34, "band_gap_eV": 2.9, "gap_is_direct": false, "least_direct_gap_eV": 2.97, "density_g_per_cm3": 5.37, "volume_Å3_per_atom": 12.11, "magnetic_order": "none", "dimensions_of_bonding": 3, "is_polar": false, "nearest_neighbours_Å": {"Al–F": 1.74, "Ag–F": 2.66}, "neighbours": {"Ag": "12 F at 2.66 to 2.82 Å [AgF₁₂ anticuboctahedron]", "Al": "6 F (3 at 1.74 and 3 at 1.90 Å) [AlF₆ octahedron, angles 76 to 101°]", "F1": "2 Al at 1.90 Å (89° apart) and 4 Ag (2 at 2.81 and 2 at 2.82 Å)", "F2": "1 Al at 1.74 Å and 4 Ag at 2.66 to 2.78 Å"}, "shortest_distances_of_other_pairs_Å": {"Al–Al": 2.66, "Ag–Al": 3.2, "Ag–Ag": 3.79}, "lowest_mixture_of_other_formulas": [{"formula": "Ag2AlF5", "space_group": "Immm", "share_of_atoms": 0.857, "formation_energy_eV_per_atom": -2.545, "structure_is_from": "Alexandria"}, {"formula": "AlF3", "space_group": "R-3c", "share_of_atoms": 0.143, "formation_energy_eV_per_atom": -3.87, "structure_is_from": "the Materials Project"}], "energy_above_that_mixture_meV_per_atom": 90}, "notes_on_the_results": {"notes": ["Through its 12 F, Ag shares faces with 8 Ag and 4 Al, and corners with 6 Ag and 4 Al. Through its 6 F, Al shares faces with 6 Ag and 1 Al, and corners with 6 Ag.", "No moments survive from a start with parallel spins.", "The band gap is indirect, from a point near k = (0.47, 0, 0.1) to Γ. The least direct gap lies at Γ. Here k is in the reciprocal axes of the conventional cell."]}, "run_times": {"relaxation_and_ground_state": ["The learned potential PET-MAD, first guess at the structure, which DFT may not use (28 atoms): 12 s on 4 vCPUs (AMD EPYC).", "r²SCAN single point (28 atoms, 32 k-points, spin-polarised): 16 s on 4 vCPUs (AMD EPYC).", "r²SCAN relaxation, 2 runs (28 atoms): 10 s (32 k-points, 7 steps) and 10 s (112 k-points, 2 steps) on 16 vCPUs (AMD EPYC).", "r²SCAN single point with band energies (28 atoms, 32 k-points, bands at 43 k-points): 9 s on 16 vCPUs (AMD EPYC).", "r²SCAN single point with band energies (28 atoms, 32 k-points, bands at 14 k-points): 16 s on 4 vCPUs (AMD EPYC).", "Together these used 11 vCPU-minutes."]}}